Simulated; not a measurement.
{"formula": "Y2Fe3Rh2B4", "space_group": "Fmmm", "property": "magnetic ground state among collinear orders", "method": {"name": "r²SCAN", "program": "dft", "known_error": "On metals of V to Ni other than oxides and halides in our tests, it told rightly whether a magnet has a net moment or is an antiferromagnet in 82 of 96, made strong magnets' net moments 14% too large on average, and gave moments to 13 of 22 that have no magnetic order. Its competing phases and elements may have used any of our builds. Put on one zero, their energies agreed within 0.13 meV per atom in nine of ten, but about one magnetic run in fifty ended in another state."}, "notes": ["The moments are spins alone, and a site's is that within a sphere whose radius is about 0.4 of its atom's shortest bond.", "A label such as Fe1 counts that element's sites, in the structure's order.", "r²SCAN puts the magnetic metals Cr, Fe and Co too low in energy beside many of their compounds, so one that has been made can seem unstable, most of all where that element is among its competing phases.", "Plain r²SCAN's moments in the antiferromagnetic metals that we tested were about right where the measured ones are large, but 1 to 2 μB too high where those are about 2 μB or less. Plain r²SCAN also gives moments, small or large, to many metals that have no magnetic order."], "caution": "Some of these results are doubtful; see the notes after them.", "values": {"magnetic_order": "antiferromagnetic", "kind_of_order_is_decided_in_this_method": true, "net_moment_μB_per_formula_unit": 0.0, "site_moments_μB": {"Y": [0.04, -0.04], "Fe1": [2.22, -2.22], "Rh": [0.12, -0.12]}, "list_of_orders": [{"order": "the ground state's order (spins opposed in none of the Fe1–Fe1 pairs at 5.29 Å and all at 6.15 Å)", "energy_meV_per_magnetic_atom": -38}, {"order": "spins opposed in half of the Fe1–Fe1 pairs at 5.29 Å and half at 6.15 Å", "energy_meV_per_magnetic_atom": -7.6}, {"order": "spins opposed in all of the Fe1–Fe1 pairs at 5.29 Å and all at 6.15 Å", "energy_meV_per_magnetic_atom": -3.9}, {"order": "spins opposed in all of the Fe1–Fe1 pairs at 5.29 Å and none at 6.15 Å", "energy_meV_per_magnetic_atom": -2.8}, {"order": "parallel spins", "energy_meV_per_magnetic_atom": 0}]}, "structure": {"cell": {"a": 5.312, "b": 9.163, "c": 11.084}, "sites": [["Y", "8i", 0, 0, 0.3531], ["Fe", "4a", 0, 0, 0], ["Fe", "8f", 0.25, 0.25, 0.25], ["Rh", "8e", 0.25, 0.25, 0], ["B", "16m", 0, 0.1576, 0.1405]], "relaxed_in": "r²SCAN", "starting_structure": "a calculated one from the Open Quantum Materials Database"}, "ground_state": {"method": "r²SCAN", "program": "dft", "energy_above_hull_meV_per_atom": 95}, "notes_on_the_results": {"notes": ["By their coarse meshes of k-points, the list's energies can be several meV off.", "Spins are parallel out to 5.31 Å, and opposed in all of the Fe1–Fe1 pairs at 6.15 Å and in all at 7.19 Å. The spins form alternating (001) layers, 5.5 Å apart.", "This is the lowest state found from 17 collinear starts. The list's distances and energies, per magnetic atom, are from rougher runs with fewer k-points, on the structure relaxed from parallel spins. With the two compared states relaxed and with the full k-points, this state lies 36 meV per magnetic atom below parallel spins. The list leaves out the state without moments, which lies at +623. The atoms that count as magnetic here are 1/3 of the Fe."]}}